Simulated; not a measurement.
{"formula": "Zn0.75Mg0.25GeAs2", "space_group": "I-42d", "property": "random alloy", "of": {"alloy": "Zn1-xMgxGeAs2", "x": 0.25}, "method": {"name": "r²SCAN on a special quasirandom cell of 96 atoms, at 0 K and without the entropy of mixing; the gap is HSE06's without spin–orbit coupling, self-consistent on one k-point, plus what a dense mesh adds in the end members, and with degenerate band edges averaged", "program": "The DFT code, and icet 4.0 for the arrangement", "known_error": "In our tests on 14 alloys of tetrahedral semiconductors, the gap (with spin–orbit coupling, where that was calculated) was on average 0.2 eV narrower than the measured one (mostly at low temperature); outside the nitrides the bowing was on average 0.1 eV off, and usually too small; and six alloys' interaction parameters lay on average 0.03 eV from those fitted to phase diagrams, usually above."}, "notes": ["The gap with spin–orbit coupling is HSE06's, less the 0.07 eV that the coupling takes from the end members' gaps in r²SCAN, in proportion.", "The distances are means over each shared site's 4 nearest atoms.", "The formation energy is relative to hcp Zn, hcp Mg, diamond Ge and black As (not its usual form).", "Coordinates of k are in the reciprocal axes of the conventional cell."], "values": {"band_gap_eV": 1.1, "band_gap_with_spin_orbit_eV": 1.03, "gap_type": "direct", "valence_top_at": "Γ", "conduction_bottom_at": "Γ", "gaps_to_the_conduction_edge_at_other_points_eV": {"zone-boundary point k = (0.5, 0.5, 0)": 1.43}, "bowing_at_this_x_eV": 0.32, "end_members_gaps_in_this_structure_eV": {"ZnGeAs2": 1.04, "MgGeAs2": 1.51}, "mixing_energy_meV_per_atom": 5.9, "interaction_parameter_eV_per_shared_site": 0.126, "formation_energy_eV_per_atom": -0.255, "density_g_per_cm3": 5.0, "volume_Å3_per_atom": 23.06, "volume_above_vegards_law_percent": 0.0, "mean_nearest_neighbour_distances_Å": {"Zn–As": 2.46, "Mg–As": 2.57}}, "structure": {"cell": {"a": 5.735, "c": 11.218}, "sites": [[{"Zn": 0.75, "Mg": 0.25}, "4a", 0, 0, 0], ["Ge", "4b", 0, 0, 0.5], ["As", "8d", 0.257, 0.25, 0.125]], "relaxed_in": "r²SCAN", "starting_structure": "one between the relaxed ZnGeAs2 and MgGeAs2, both begun in the structure of ZnGeAs2, which is a measured one from the Crystallography Open Database"}, "ground_state": {"method": "r²SCAN", "program": "dft", "energy_above_hull_meV_per_atom": 8}, "notes_on_the_results": {"notes": ["The structure is the supercell's average, in ZnGeAs2's symmetry, and the atoms lie up to 0.14 Å from its sites. A learned potential took the relaxation's first steps, and DFT finished it."]}, "run_times": {"this_property": ["r²SCAN single point, 3 runs (8 atoms): from 9 s (75 k-points, spin-polarised) to 9 s (200 k-points) on 4 vCPUs (AMD EPYC), summing to 27 s.", "r²SCAN relaxation (8 atoms, 5×5×5 k-mesh, 5 steps): 12 s on 4 vCPUs (AMD EPYC).", "r²SCAN single point with band energies, 2 runs (8 atoms, 147 k-points): 9 s (bands at 13 k-points) and 14 s (bands at 70 k-points) on 4 vCPUs (AMD EPYC).", "The learned potential PET-MAD, first guess at the structure, which DFT may not use (8 atoms): 11 s on 4 vCPUs (AMD EPYC).", "r²SCAN single point, 4 runs (8 atoms): from 12 s (200 k-points) to 14 s (96 k-points) on 4 vCPUs (AMD EPYC), summing to 52 s.", "r²SCAN relaxation (8 atoms, 75 k-points, 5 steps): 14 s on 4 vCPUs (AMD EPYC).", "r²SCAN relaxation (96 atoms, 2×2×2 k-mesh, 4 steps): 2.1 min on 16 vCPUs (AMD EPYC).", "r²SCAN single point with band energies, 4 runs (8 atoms): from 10 s (12 k-points, bands at 5 k-points) to 15 s (75 k-points, bands at 49 k-points) on 4 vCPUs (AMD EPYC), summing to 46 s.", "r²SCAN single point with band energies (96 atoms, 1 k-point, bands at 3 k-points): 30 s on 16 vCPUs (AMD EPYC).", "The learned potential PET-MAD, relaxations of the shaken end members, with the choice of their supercell (96 atoms): 78 s on 4 vCPUs (AMD EPYC).", "HSE06 single point with band energies, 4 runs (8 atoms, bands at 5 k-points): from 20 s (12 k-points) to 27 s (75 k-points) on 16 vCPUs (AMD EPYC), summing to 93 s.", "icet and the learned potential PET-MAD, search for a special quasirandom structure, and its relaxation to start DFT from (96 atoms): 73 s on 4 vCPUs (AMD EPYC).", "r²SCAN+SOC single point with band energies, 2 runs (8 atoms, 12 k-points, bands at 5 k-points): 23 s each on 4 vCPUs (AMD EPYC).", "HSE06 single point with unfolded bands (96 atoms, 1 k-point, bands at 2 k-points): 27 min on 32 vCPUs (AMD EPYC).", "Together these used 16 vCPU-hours.", "Its runs, timed or not, include those on its pure end members."]}}